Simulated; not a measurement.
{"step": "Hf(MeCp)(NH3)* → Hf(MeCp)* + NH3*", "abbreviations": {"MeCp": "methylcyclopentadienyl, C6H7"}, "face": "HfN(100)", "about": "Part of a network of reactions for the thermal atomic layer deposition of HfN on itself. The slab was cut from the crystal at rev-vdW-DF2's lattice (a = 4.529 Å), and is 6.9 Å thick, with its lowest 50% of atoms held and Hf and N outermost. In rev-vdW-DF2 it had the lowest surface energy of 6 endings with the film's own formula, of 6 low-index faces that aren't polar, each in its smallest cell. In rev-vdW-DF2's tests of this slab with Cl, CO and an adatom, a finer k-mesh than the energies' moved an energy of adsorption by up to 0.02 eV (1.1%), a wider cell (where the site was the same) by 0.01 eV (0.6%), and more held layers by 0.07 eV (3.0%), where the percentages are of those energies' mean size. Its low work function can bring the program's warning of density in the vacuum, but 7.5 Å more vacuum moved the energies of NH₃, NH₂ and Br by at most 0.001 eV (0.1% of their binding). Vibrations are taken on a rigid slab, so by the reduced mass the stretch of a bond to one of its N, other than H's, can be a quarter or more too low.", "method": "Plane-wave PAW DFT in our DFT code. rev-vdW-DF2 made the structures and vibrations, from starts that learned potentials proposed, and r²SCAN+rVV10, optB88-vdW and RPBE are single points on those structures. optB88-vdW is close kin to rev-vdW-DF2, so their agreement shows little, and RPBE has no dispersion, so it binds large fragments too weakly. A star marks what is adsorbed. Each fragment is alone in its cell on a clean face, where a film that grows is crowded and rough. Energies are electronic, with no zero-point energy unless they say so. The slab is Hf40N40, with its lowest 40 atoms held, in a cell of 1.03 nm² by 27.5 Å, with a dipole correction. Its k-mesh is 2×2 shifted for structures and 3×3 for energies, which are extrapolated from a Gaussian smearing of 0.2 eV. Each energy had a search for lower electronic states. rev-vdW-DF2's also tested for a magnet, and the other methods have spin only where it found one. Wavenumbers are with the slab held still, so by the reduced mass the stretch of a bond to one of its atoms is too low, by up to about half where that atom is much the lighter. Reactants and products are each at their lowest found, and apart, from runs that aren't among those timed here. Atoms count as bonded within 1.22 times the sum of their covalent radii plus 0.1 Å, and hollows of different stacking aren't told apart.", "search": "The learned potential PET-MAD began 18 scans and 40 guesses with the bonds half made, and refined the lowest, which it also tried at 24 other places. Another learned potential climbed from 32 copies of the lowest tops. DFT tried 3 of the lowest paths, and a lower one may exist. Moves between sites and conformers are taken to be faster than the step. One calculator jumped between all these structures, which is the likely cause of any warning on its trajectory's energy.", "known_errors": ["Against 15 barriers of small molecules on Ru, Rh, Ir and NiAl, derived from measurements (three are those of functionals that match molecular beams, one of them RPBE), the mean absolute error was 0.41 eV (46% of the mean size) in rev-vdW-DF2, 0.50 (55%) in r²SCAN+rVV10, 0.35 (39%) in optB88-vdW and 0.16 (18%) in RPBE. On average rev-vdW-DF2 put the 7 from the gas 0.56 eV (77%) too low, the 5 splittings on the surface 0.29 eV (31%) too low and the 3 recombinations 0.28 eV (22%) too high. In rev-vdW-DF2, 29 differences between them of over 0.2 eV (0.87 on average) were 58% off, and 86% had the right sign. So rev-vdW-DF2 missed our pass mark (0.2 eV and 25%, with differences under 50% off and 85% right in sign). RPBE met it. Trends between faces are barely tested. No measured case had a halogen, a precursor or a large ligand, or was on Mo or a silicide.", "In all 26 whole reactions that were checked against tabulated enthalpies (of metal halides, carbonyls and RuO₄), all four methods put the way from the gaseous precursor to the film too far uphill, by a mean 1.6 to 1.9 eV a molecule (47% to 57% of the mean size). Their spread doesn't show this error, and how it's shared among the steps is unknown.", "A random 162 steps were searched again on PET-MAD alone, about three times as hard and from another seed. In rev-vdW-DF2 its top was over 0.1 eV lower (about 14% of a typical barrier) in 24, and that much higher in 11. Only 10 of the lower ones were converged saddles that lead to the products, and those were at most 0.5 eV lower.", "As a test of the program alone, VASP made r²SCAN+rVV10 single points on the same structures for 1099 steps of smaller fragments without spin. Its barriers differed from our DFT code's by a mean 0.004 eV (0.6% of their mean size), and by at most 0.03."], "outcome": "The top is a saddle that was converged on DFT's forces, with a negative curvature along its mode. DFT relaxations from its two sides gave the structures before and after it. Those could stop at 0.05 eV/Å, so either may be a shelf and no true minimum.", "top_above_the_reactants_eV": {"rev-vdW-DF2": 0.77, "r²SCAN+rVV10": 0.63, "optB88-vdW": 0.72, "RPBE": 0.49, "range": "0.28 eV, 43% of their mean size (0.14 eV without RPBE)"}, "reaction_energy_eV": {"rev-vdW-DF2": -0.24, "r²SCAN+rVV10": -0.42, "optB88-vdW": -0.31, "RPBE": -0.59, "range": "0.35 eV, 90% of their mean size (0.18 eV without RPBE)", "signs": "agree"}, "rates": {"about": "By transition-state theory, at kT/h over the highest in free energy of the top and the two sides, with no tunnelling, diffusion or count of equivalent paths. Where two fragments meet, a constant is per site, and is to be multiplied by both coverages. The adsorbate's atoms vibrate harmonically on a rigid slab, with imaginary modes and those under 50 cm⁻¹ raised to that, which understates the entropy of what is loosely bound.", "°C": [200, 300, 400], "forward": {"rev-vdW-DF2_zero_point_change_to_the_top_eV": -0.04, "rev-vdW-DF2_prefactor_over_the_top_at_300_°C_per_s": "2.2e+13", "log10_rate_constant_per_s": {"rev-vdW-DF2": [5.5, 7.0, 8.0], "r²SCAN+rVV10": [7.0, 8.2, 9.0], "optB88-vdW": [6.0, 7.4, 8.3], "RPBE": [8.4, 9.4, 10.0], "range": [2.9, 2.4, 2.0], "range_without_RPBE": [1.5, 1.2, 1.0]}}, "backward": {"rev-vdW-DF2_zero_point_change_to_the_top_eV": -0.08, "rev-vdW-DF2_prefactor_over_the_top_at_300_°C_per_s": "6.6e+12", "log10_rate_constant_per_s": {"rev-vdW-DF2": [2.8, 4.6, 5.9], "r²SCAN+rVV10": [2.4, 4.3, 5.6], "optB88-vdW": [2.6, 4.5, 5.8], "RPBE": [2.0, 3.9, 5.3], "range": [0.8, 0.7, 0.6], "range_without_RPBE": [0.4, 0.3, 0.3]}}}, "in_rev-vdW-DF2": {"apart": {"Hf(MeCp)(NH3)*": "Hf to 4 Hf and 1 N; C to 1 Hf; H to 1 Hf", "Hf(MeCp)*": "Hf to 4 Hf and 1 N", "NH3*": "N to 1 Hf"}, "along_the_path": {"before": {"eV_against_the_top_on_the_structures_mesh": -0.76, "parting_Hf1–N15_Å": 2.34, "bonded": "Hf to 4 Hf and 1 N; C to 1 Hf; H to 1 Hf"}, "top": {"eV_against_the_top_on_the_structures_mesh": 0.0, "parting_Hf1–N15_Å": 3.58, "bonded": "Hf to 4 Hf and 1 N; C to 1 Hf"}, "after": {"eV_against_the_top_on_the_structures_mesh": -1.04, "parting_Hf1–N15_Å": 4.83, "bonded": "Hf to 4 Hf and 1 N; C to 1 Hf; N to 1 Hf"}}, "at_the_top": {"bonds_to_the_slab_Å": {"Hf1–N(s)": [2.12], "Hf1–Hf(s)": [3.08, 3.1, 3.16, 3.16], "C9–Hf(s)": [2.7]}, "own_bonds_Å": {"Hf1–C6": 2.6, "C2–C6": 1.5, "Hf1–C7": 2.49, "C6–C7": 1.42, "Hf1–C9": 2.4, "C7–C9": 1.45, "Hf1–C11": 2.47, "C9–C11": 1.44, "Hf1–C13": 2.56, "C6–C13": 1.43, "C11–C13": 1.42}, "bader_charge_e": 0.13, "bader_charges_e": {"Hf1": 0.95, "C2": 0.05, "C6": -0.1, "C7": -0.17, "C9": -0.33, "C11": -0.17, "C13": -0.16, "N15": -1.06}, "work_function_eV": {"clean": 2.87, "with_it": 3.02}, "d_band_centre_of_the_bonded_atoms_when_clean_eV": 1.44, "moment_of_the_cell_μB": 0.95, "largest_move_of_a_slab_atom_Å": 0.11, "wavenumbers_cm-1": "106i 45 47 64 74 85 90 99 114 135 156 165 211 236 271 282 325 343 569 590 623 712 738 791 801 867 909 945 955 992 1004 1014 1035 1201 1212 1315 1338 1366 1370 1428 1441 1474 1583 1594 2919 2936 3000 3032 3119 3129 3140 3292 3418 3454", "structure_Å": "Hf1 0.00 0.00 2.05; C2 -1.42 0.39 5.43; H3 -0.65 1.13 5.67; H4 -1.69 -0.14 6.36; H5 -2.31 0.94 5.08; C6 -0.96 -0.59 4.40; C7 -1.75 -1.17 3.38; H8 -2.81 -0.98 3.21; C9 -0.94 -2.12 2.65; H10 -1.35 -2.97 2.08; C11 0.37 -2.12 3.27; H12 1.20 -2.76 2.99; C13 0.35 -1.16 4.31; H14 1.19 -0.89 4.94; N15 -1.39 3.06 3.28; H16 -1.08 3.13 2.31; H17 -1.18 3.95 3.75; H18 -2.41 2.94 3.27; Hf(s) 1.11 2.08 -0.05; Hf(s) 2.14 -1.01 -0.04; Hf(s) -2.02 1.05 -0.06; Hf(s) -0.96 -2.04 -0.04; N(s) 0.08 0.04 -0.07"}}, "run_times": ["a search for a fragment's poses with the learned potential PET-MAD (98 atoms): 963 s on 16 vCPUs (AMD EPYC).", "a search for a step's saddles with the learned potential PET-MAD (98 atoms): 2,333 s on 16 vCPUs (AMD EPYC).", "rev-vdW-DF2 search for a saddle and its ends in our DFT code, with the learned potential PET-MAD choosing the steps (98 atoms): 3,299 s on 16 vCPUs (AMD EPYC).", "rev-vdW-DF2 relaxation of a slab in our DFT code (80 atoms): 41 s on 16 vCPUs (AMD EPYC).", "rev-vdW-DF2 single point on a slab in our DFT code, with a search for lower electronic states, 3 runs (80 to 98 atoms): 36 to 857 s each on 16 vCPUs (AMD EPYC).", "r²SCAN+rVV10 single point on a slab in our DFT code, with a search for lower electronic states, 2 runs (80 to 98 atoms): 328 to 1,168 s each on 16 vCPUs (AMD EPYC, Intel Xeon).", "optB88-vdW single point on a slab in our DFT code, with a search for lower electronic states, 2 runs (80 to 98 atoms): 99 to 1,118 s each on 16 vCPUs (Intel Xeon).", "RPBE single point on a slab in our DFT code, with a search for lower electronic states, 2 runs (80 to 98 atoms): 116 to 692 s each on 16 vCPUs (Intel Xeon).", "searches for saddles and their ends with a learned potential, and not DFT (98 atoms): 45 s on one shared H100.", "rev-vdW-DF2 force constants of an adsorbate by finite differences in our DFT code, 3 runs (98 atoms): 2,360 to 3,763 s each on 16 vCPUs (Intel Xeon)."]}